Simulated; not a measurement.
{"material": "amorphous Si₈₈B₁₂ oxynitride with 84% N", "family": "silicate glasses and oxynitrides", "design": {"base": "Si", "second": "B", "second_percent": 12, "third": null, "third_percent": 0, "fourth": null, "fourth_percent": 0, "nitrogen": 84}, "nominal_atomic_percent": {"B": 5.07, "N": 48.5, "O": 9.24, "Si": 37.19}, "method": "One cell of this glass, which learned potentials quenched from the melt and DFT then relaxed. One cell's values scatter about the glass's. Springs kept the hot anions from pairing. So fast a quench leaves more disorder than a real glass has, and the composition may really crystallise or unmix. VASP then calculated the cells in r²SCAN+rVV10 at one k-point, without spin. A cell counts as relaxed if no force is over 0.15 eV/Å. A learned potential proposes how the ions follow a strain or a field, and directions in which it slides are pinned. That can leave one cell's modulus a fifth too high. The moduli are Voigt's averages, an upper bound. Neighbours are counted within 1.32 times the cation's usual distance to its three nearest anions, and their means are over the cations. The mean bond length averages each kind of bond's median. The formation energy is from the elements' crystals and molecules, whose runs had their own cutoff and k-meshes, with no correction. The electrons' responses are plain r²SCAN's. The spectrum is of independent electrons on a finer mesh, with the empty bands raised by HSE06's shift. Tauc's line is fitted where α is 30,000 to 200,000 per cm, and no gap is given where it ends well below the cells' lowest transitions. The index is at 633 nm, from ε∞ in a finite field, with that spectrum's dispersion.", "check_against_measurements": {"summary": "Against measurements on dense films and bulk glasses of oxides and oxynitrides, this method's mean error, and its root-mean-square error in a change, were: density 1% low and 5% (45 cases); Young's modulus 18% low and 21% (29 cases); index 1% high and 3% (34 cases); dielectric constant κ 3% low and 37% (76 cases); Tauc gap 13% low and 23% (31 cases, and 1 with no value). Over amorphous materials of all sorts, they were 1% high and 2% for 50 bond lengths, and 1% high and 13% for 53 coordination numbers. No formation energy or thermal conductivity was compared.", "properties": {"density": {"bar": "met", "least_change_taken_as_resolved": "12%"}, "Young's modulus": {"bar": "missed, with an error in a change of 21% (23% among films), against a bar of 11% and 64% for predicting no change", "least_change_taken_as_resolved": "26%"}, "refractive index": {"bar": "missed, with an error in a change of 4.1% among films, against a bar of 3.5% and 19% for predicting no change", "least_change_taken_as_resolved": "7%"}, "dielectric constant κ": {"bar": "missed, with an error in a change of 37% (45% among films), against a bar of 15% and 90% for predicting no change", "least_change_taken_as_resolved": "45%"}, "Tauc gap": {"bar": "missed, with an error in a change of 23%, against a bar of 9% and 39% for predicting no change", "least_change_taken_as_resolved": "26%"}, "mean bond length": {"bar": "missed, with an error in a change of 2.7% among films, against a bar of 2% and 22% for predicting no change", "least_change_taken_as_resolved": "4%"}, "mean coordination number": {"bar": "missed, with an error in a change of 13% (15% among films), against a bar of 10% and 69% for predicting no change", "least_change_taken_as_resolved": "17%"}}}, "atoms_in_the_cell": {"B": 5, "N": 47, "O": 9, "Si": 36}, "density_g_per_cm3": 2.879, "youngs_modulus_gpa": 197.388, "mean_coordination": 3.854, "mean_bond_length_angstrom": 1.703, "formation_energy_ev_per_atom": -1.277, "static_dielectric_constant": 7.47, "refractive_index": 1.948, "tauc_gap_ev": 4.535, "bulk_modulus_gpa": 130.371, "shear_modulus_gpa": 79.103, "electronic_dielectric_constant": 3.694, "hse06_gap_between_levels_at_gamma_ev": 4.547, "failures": [], "structure_from_the_learned_potential": {"cubic_cell_side_angstrom": 10.266, "positions_angstrom": {"B": [[4.18, 5.029, 7.599], [7.409, 7.994, 2.252], [2.798, 6.799, 9.911], [9.859, 5.196, 9.378], [2.45, 4.831, 1.158]], "N": [[1.763, 1.009, 0.433], [3.301, 3.745, 4.72], [2.487, 5.593, 2.403], [4.834, 4.943, 9.014], [7.03, 3.044, 9.876], [2.258, 5.45, 10.082], [0.416, 9.291, 9.87], [7.831, 4.864, 6.284], [3.226, 7.575, 0.827], [8.697, 4.306, 4.137], [2.688, 2.825, 8.807], [5.069, 5.163, 6.498], [6.618, 7.213, 5.302], [4.955, 0.098, 4.42], [0.032, 10.034, 2.236], [9.314, 4.948, 0.405], [1.542, 2.635, 6.106], [8.115, 8.056, 0.926], [6.638, 2.387, 5.255], [3.003, 10.078, 8.425], [4.168, 6.474, 4.379], [6.781, 0.278, 0.096], [5.985, 7.632, 2.449], [2.399, 0.996, 3.687], [9.381, 1.574, 10.145], [6.054, 0.193, 6.978], [3.695, 8.688, 6.276], [4.595, 2.105, 0.121], [8.229, 8.981, 8.568], [3.576, 1.285, 6.294], [0.329, 9.343, 4.553], [5.992, 4.871, 3.973], [0.192, 4.042, 8.605], [6.042, 1.808, 2.474], [0.613, 7.144, 2.679], [4.487, 9.946, 1.627], [0.795, 1.137, 8.065], [2.729, 4.935, 7.287], [5.672, 7.962, 9.971], [9.582, 6.66, 9.137], [0.831, 8.457, 7.385], [9.384, 7.071, 5.556], [8.036, 1.477, 7.836], [0.759, 5.041, 4.966], [3.022, 8.524, 3.362], [8.286, 8.26, 3.357], [6.991, 5.614, 0.383]], "O": [[8.235, 9.447, 5.887], [5.5, 2.75, 7.786], [6.677, 6.646, 8.062], [10.007, 1.893, 3.708], [0.399, 4.145, 2.488], [2.944, 7.323, 8.653], [2.579, 3.476, 1.21], [1.82, 7.23, 5.368], [8.268, 3.145, 1.932]], "Si": [[2.784, 2.097, 5.001], [5.494, 1.001, 1.119], [7.166, 8.897, 9.964], [4.571, 10.172, 6.137], [10.012, 2.292, 8.664], [4.777, 8.283, 1.156], [1.954, 4.363, 8.719], [9.44, 3.273, 3.044], [6.515, 1.869, 6.935], [7.747, 1.502, 9.649], [0.505, 8.106, 5.753], [9.922, 8.302, 8.684], [5.779, 6.662, 3.86], [7.202, 4.024, 4.85], [0.687, 0.541, 3.649], [0.157, 0.375, 0.691], [4.516, 4.876, 4.867], [8.518, 6.496, 0.273], [1.604, 0.097, 9.23], [8.056, 8.047, 5.052], [7.844, 4.09, 0.664], [0.996, 5.445, 3.247], [9.331, 5.331, 5.386], [2.879, 2.268, 0.163], [6.582, 6.0, 6.6], [5.919, 6.245, 9.469], [7.686, 9.988, 7.307], [2.341, 7.315, 2.272], [2.322, 1.722, 7.435], [9.979, 8.568, 3.076], [3.683, 10.091, 3.18], [2.644, 8.613, 7.687], [1.998, 4.249, 5.831], [5.374, 3.264, 9.335], [5.988, 1.385, 4.001], [3.253, 7.765, 4.901]]}}, "structure_relaxed_by_dft": {"cubic_cell_side_angstrom": 10.251, "positions_angstrom": {"B": [[4.163, 5.026, 7.587], [7.394, 7.981, 2.246], [2.792, 6.78, 9.886], [9.841, 5.176, 9.346], [2.437, 4.819, 1.151]], "N": [[1.76, 0.998, 0.434], [3.293, 3.747, 4.712], [2.488, 5.584, 2.391], [4.817, 4.939, 9.007], [7.007, 3.046, 9.871], [2.229, 5.442, 10.063], [0.42, 9.272, 9.862], [7.829, 4.861, 6.282], [3.212, 7.567, 0.815], [8.693, 4.301, 4.13], [2.691, 2.82, 8.79], [5.063, 5.154, 6.494], [6.609, 7.207, 5.31], [4.946, 0.103, 4.416], [0.023, 10.024, 2.242], [9.297, 4.933, 0.393], [1.532, 2.634, 6.092], [8.106, 8.043, 0.922], [6.637, 2.385, 5.248], [3.012, 10.05, 8.426], [4.161, 6.466, 4.364], [6.76, 0.276, 0.091], [5.969, 7.637, 2.449], [2.395, 0.992, 3.682], [9.363, 1.561, 10.119], [6.059, 0.209, 6.981], [3.703, 8.674, 6.265], [4.583, 2.099, 0.131], [8.222, 8.973, 8.553], [3.556, 1.272, 6.293], [0.33, 9.328, 4.551], [5.991, 4.868, 3.971], [0.17, 4.019, 8.562], [6.072, 1.795, 2.463], [0.613, 7.132, 2.677], [4.477, 9.936, 1.633], [0.797, 1.124, 8.034], [2.715, 4.932, 7.274], [5.662, 7.956, 9.959], [9.566, 6.646, 9.108], [0.844, 8.434, 7.38], [9.373, 7.065, 5.553], [8.051, 1.5, 7.832], [0.755, 5.038, 4.955], [3.019, 8.511, 3.352], [8.267, 8.244, 3.354], [6.969, 5.605, 0.408]], "O": [[8.228, 9.456, 5.871], [5.501, 2.748, 7.782], [6.674, 6.632, 8.073], [9.99, 1.893, 3.718], [0.403, 4.134, 2.477], [2.979, 7.294, 8.628], [2.565, 3.467, 1.202], [1.823, 7.215, 5.357], [8.254, 3.135, 1.934]], "Si": [[2.78, 2.097, 4.991], [5.485, 0.996, 1.117], [7.154, 8.884, 9.945], [4.572, 10.162, 6.135], [9.95, 2.258, 8.601], [4.762, 8.275, 1.158], [1.931, 4.348, 8.699], [9.428, 3.268, 3.04], [6.521, 1.886, 6.926], [7.726, 1.507, 9.663], [0.515, 8.093, 5.749], [9.916, 8.287, 8.675], [5.774, 6.657, 3.858], [7.2, 4.02, 4.842], [0.679, 0.539, 3.656], [0.157, 0.373, 0.694], [4.511, 4.874, 4.86], [8.499, 6.483, 0.256], [1.603, 0.089, 9.206], [8.046, 8.042, 5.053], [7.825, 4.086, 0.676], [1.001, 5.434, 3.235], [9.317, 5.326, 5.38], [2.87, 2.256, 0.163], [6.572, 5.991, 6.605], [5.899, 6.237, 9.476], [7.691, 9.988, 7.299], [2.337, 7.307, 2.262], [2.313, 1.729, 7.424], [9.957, 8.553, 3.068], [3.674, 10.077, 3.179], [2.66, 8.588, 7.679], [1.987, 4.249, 5.822], [5.349, 3.264, 9.33], [5.983, 1.383, 3.992], [3.253, 7.754, 4.891]]}}, "run_times": ["melt and quench on the learned potential PET-MAD-S 1.6 (with VASP's single points, to correct its pressure), 6 runs (97 atoms): 4,244 to 4,569 s each on 4 vCPUs (Intel Xeon).", "r²SCAN+rVV10 relaxation in VASP, 6 runs (97 atoms): 180 to 507 s each on 16 vCPUs (AMD EPYC, Intel Xeon).", "r²SCAN response to a field in VASP, 4 runs (97 atoms): 444 to 720 s each on 16 vCPUs (AMD EPYC, Intel Xeon).", "r²SCAN+rVV10 force constants in VASP, 4 runs (97 atoms): 368 to 619 s each on 16 vCPUs (AMD EPYC).", "r²SCAN+rVV10 elastic constants in VASP, 6 runs (97 atoms): 408 to 683 s each on 16 vCPUs (AMD EPYC, Intel Xeon).", "HSE06 levels in VASP, 4 runs (97 atoms): 65 to 130 s each on 16 vCPUs (AMD EPYC, Intel Xeon).", "r²SCAN optical spectrum in VASP, 4 runs (97 atoms): 202 to 447 s each on 16 vCPUs (AMD EPYC, Intel Xeon)."]}